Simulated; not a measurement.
{"formula": "Mg3RhIr2Sn3", "space_group": "P-62m", "property": "optical response and colour of a metal", "method": {"name": "r²SCAN", "program": "dft", "known_error": "In our tests on 21 metals, its reflectance near 633 nm missed the measured one by 4 percentage points in the median, but by 19 to 28 in copper, TiN and AuAl₂, and in an earlier test by 38 in VN."}, "notes": ["The spectrum is that of independent particles, without local fields or spin–orbit coupling. The free electrons' damping isn't calculated, but taken as 0.1 eV. The transitions between bands are smeared by 0.1 eV, and their lifetimes, which would smooth peaks and dips, are left out.", "A reflectance is a flat surface's at normal incidence, and the colour is that of its mirror reflection in daylight. They and ε are means over polarisations. The film is free-standing and has that mean ε, and the sunlight is AM1.5G. The sphere is far smaller than the wavelength, and a value for a range is a mean over photon energy.", "The lowest plasmon is taken as the first energy at which ε₁ rises through zero with an ε₂ under 2, or under 5 if that zero is sharp. The strongest peak of energy loss can lie far higher. Over 8 eV ε₁ often grazes zero, so the plasmon can be many eV wide, and another zero could have counted. Its energy hasn't been tested against measurement."], "values": {"unscreened_plasma_energy_of_free_electrons_eV": 4.37, "least_unscreened_plasma_energy_over_polarisations_eV": 3.76, "polarisation_of_plasmon_and_onset": "across c", "lowest_plasmon_eV": 16.58, "interband_onset_eV": null, "reflectance_percent": {"450 nm": 37, "550 nm": 49, "633 nm": 53, "650 nm": 54}, "permittivity_at_633_nm": {"ε1": -2.8, "ε2": 13}, "interband_ε2": {"0.5 eV": 64, "0.75 eV": 50, "1 eV": 36, "1.25 eV": 27, "1.5 eV": 18, "2 eV": 13, "3 eV": 9.3, "5 eV": 8.5}, "plasmonic_quality_−ε1/ε2_at_633_nm": 0.21, "colour_CIELAB": {"L*": 75, "a*": 0, "b*": 12, "C*": 12}, "sunlight_absorbed_by_an_opaque_piece_percent": 41, "daylight_through_a_10_nm_film_percent": 36, "width_of_hyperbolic_range_eV": 0.0, "absorption_of_a_small_sphere_in_water_um2_per_um3": {"400 to 700 nm": 21, "700 to 1350 nm": 5.5}, "mean_interband_ε2_from_800_to_2500_nm": 37}, "structure": {"cell": {"a": 7.52, "c": 3.291}, "sites": [["Mg", "3f", 0.3853, 0, 0], ["Rh", "1a", 0, 0, 0], ["Ir", "2d", "1/3", "2/3", 0.5], ["Sn", "3g", 0.7158, 0, 0.5]], "relaxed_in": "r²SCAN", "starting_structure": "a calculated one from the Alexandria database"}, "ground_state": {"method": "r²SCAN", "program": "dft", "energy_above_hull_meV_per_atom": 55, "magnetic_order": "none"}, "notes_on_the_results": {"notes": ["The free electrons' plasma energy is 4.37 eV (4.6 across c and 3.8 along c). The plasmon is given for light polarised across c, where the crystal conducts best. That polarisation's ε₁ first rises through zero at 2.57 eV, but with an ε₂ of 8.0 that is too damped to count as a plasmon. The lowest zero that is sharp, or has little loss, is the plasmon at 16.58 eV.", "Up to 8 eV, the mean ε₂ of the transitions between bands has local peaks of 13 at 3.9 eV and 8.8 at 6.1 eV. For light polarised across c, the ε₂ of the transitions between bands is already over 1 at 0.3 eV, the lowest energy that is looked at, so no onset is given. A clear window, in which it stays under 1 just above the plasmon, is looked for only where the plasmon lies under 5 eV.", "At 633 nm, by axis, ε is −5.0 + 12i across c and 1.4 + 17i along c. Depending on the polarisation, it reflects 55% across c and 50% along c, a contrast of 6 points by the unrounded values.", "Between 0.5 and 5 eV, a small sphere of it in water absorbs with its most prominent peak at 2.64 eV, where its cross-section for each volume is 26 μm² per μm³ and ε is 0.55 + 7.7i. By 5 eV that cross-section has risen further, to 62. The sphere's plasmon needs ε₁ near −3.5 and a small ε₂.", "From 1.78 eV to 2.56 eV, ε₁ is negative for one polarisation and positive for another, and that is the widest of several such stretches. But to count as hyperbolic it has to be larger in size than ε₂ in both, and no such range is 0.05 eV wide. Within that stretch it comes nearest at 2.24 eV, where ε is −2.8 + 10i across c and 1.7 + 15i along c."]}, "run_times": {"this_property": ["r²SCAN single point with independent-particle optics (9 atoms, 468 k-points, 126 bands, k·p interpolation between the k-points): 77 s on 4 vCPUs (AMD EPYC)."]}}